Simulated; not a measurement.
{"formula": "NaRuO2F2", "space_group": "P2_1/c", "property": "relaxed structure and formation energy", "method": {"name": "r²SCAN", "program": "dft", "known_error": "On oxides and halides in our tests, it missed measured formation enthalpies by 0.07 eV per atom and volumes by 1% on average. Its competing phases and elements may have used any of our builds. Put on one zero, their energies agreed within 0.13 meV per atom in nine of ten, but about one magnetic run in fifty ended in another state."}, "notes": ["A learned potential took the relaxation's first steps, and DFT finished it. No distortion of lower symmetry was looked for, except any that an order of spins or orbitals brings, so the crystal may be unstable against one.", "The hull is built from a list of measured and predicted phases of these elements, in the same method. Most of those were relaxed by a learned potential and then loosely by DFT, which in a few left the potential's cell as it was.", "In our tests the cohesive energies of 22 transition metals missed by 0.4 eV per atom on average, and a compound carries its elements' errors in proportion.", "A label such as O1 counts that element's sites, in the structure's order.", "The formation energy is relative to bcc Na, hcp Ru, O₂ molecules and F₂ molecules.", "Our list of phases has no other structure of this formula, so none was compared.", "The calculation leaves out spin–orbit coupling, which is strong on Ru, and can change or remove the moments, and with them the order and any gap.", "r²SCAN can choose the wrong magnetic order, or give one to a crystal that really has none."], "caution": "Some of these results are doubtful; see the notes after them.", "values": {"formation_energy_eV_per_atom": -1.927, "energy_above_hull_meV_per_atom": 0, "cohesive_energy_eV_per_atom": 4.4, "band_gap_eV": 0.68, "gap_is_direct": false, "least_direct_gap_eV": 0.8, "density_g_per_cm3": 4.38, "volume_Å3_per_atom": 12.26, "magnetic_order": "antiferromagnetic", "kind_of_order_is_decided_in_this_method": true, "net_moment_μB_per_formula_unit": 0.0, "dimensions_of_bonding": 3, "is_polar": false, "nearest_neighbours_Å": {"Ru–O": 1.86, "Ru–F": 1.97, "Na–F": 2.17}, "neighbours": {"Na": "5 F at 2.17 to 2.55 Å and 2 O at 2.41 and 2.99 Å [1 more F at 3.10 Å]", "Ru": "4 O (2 at 1.86, 1 at 1.87 and 1 at 1.90 Å) and 2 F at 1.97 and 2.00 Å [RuO₄F₂ octahedron, angles 83 to 100°]", "O1": "2 Ru at 1.87 and 1.90 Å (144° apart) and 1 Na at 2.41 Å", "O2": "2 Ru at 1.86 Å (142° apart) and 1 Na at 2.99 Å", "F1": "1 Ru at 2.00 Å and 3 Na (1 at 2.24, 1 at 2.27 and 1 at 2.55 Å)", "F2": "1 Ru at 1.97 Å and 2 Na at 2.17 and 2.28 Å"}, "shortest_distances_of_other_pairs_Å": {"Na–Ru": 3.4, "Ru–Ru": 3.51, "Na–Na": 3.62}, "lowest_mixture_of_other_formulas": [{"formula": "Ru2O5", "space_group": "C2/c", "share_of_atoms": 0.438, "formation_energy_eV_per_atom": -1.031, "structure_is_from": "Alexandria"}, {"formula": "Na2RuF6", "space_group": "P4_2/mnm", "share_of_atoms": 0.375, "formation_energy_eV_per_atom": -2.527, "structure_is_by_analogy": true}, {"formula": "NaF", "space_group": "Fm-3m", "share_of_atoms": 0.167, "formation_energy_eV_per_atom": -2.951, "structure_is_from": "the Materials Project"}, {"formula": "O2", "space_group": "C2/m", "share_of_atoms": 0.021, "formation_energy_eV_per_atom": -0.028, "structure_is_from": "the Materials Project"}], "energy_above_that_mixture_meV_per_atom": -36}, "structure": {"cell": {"a": 7.925, "b": 5.258, "c": 7.184, "beta": 100.61}, "sites": [["Na", "4e", 0.1356, 0.208, 0.3891], ["Ru", "4e", 0.3505, 0.7356, 0.2101], ["O", "4e", 0.3339, 0.6424, 0.9512], ["O", "4e", 0.4589, 0.0636, 0.8047], ["F", "4e", 0.1291, 0.5449, 0.1904], ["F", "4e", 0.1969, 0.0235, 0.1218]], "relaxed_in": "r²SCAN", "before_relaxation": {"source": "a guess, made by putting other elements into another crystal's structure, and relaxing or resizing it with learned potentials", "space_group": "P2_1/c", "cell": {"a": 7.953, "b": 5.286, "c": 7.113, "beta": 100.86}, "sites": [["Na", "4e", 0.1336, 0.2082, 0.3859], ["Ru", "4e", 0.3526, 0.7332, 0.2086], ["O", "4e", 0.338, 0.6435, 0.9512], ["O", "4e", 0.4582, 0.0641, 0.8046], ["F", "4e", 0.1289, 0.5458, 0.1875], ["F", "4e", 0.1999, 0.0225, 0.1192]]}}, "notes_on_the_results": {"notes": ["Through its 2 O and 5 F, Na shares edges with 3 Na and 3 Ru, and corners with 2 Na and 3 Ru. Through its 4 O and 2 F, Ru shares edges with 3 Na, and corners with 3 Na and 4 Ru (Ru–O–Ru 142 to 144°).", "The relaxed crystal is itself among the listed phases, one built by analogy with a form of NaNbO₂F₂.", "The band gap is indirect, from a point near k = (0.29, 0.29, −0.24) to Γ. The least direct gap lies at Γ. Here k is in the reciprocal axes of the conventional cell.", "Without a U, the gap in r²SCAN of a compound with moments on an open d shell can be several times too narrow."]}, "run_times": {"relaxation_and_ground_state": ["The learned potential PET-MAD, first guess at the structure, which DFT may not use (24 atoms): 11 s on 4 vCPUs (AMD EPYC).", "r²SCAN single point, 3 runs (24 atoms, 36 k-points, spin-polarised): 19 to 25 s each on 4 vCPUs (AMD EPYC), summing to 67 s.", "r²SCAN single point, 20 runs: from 8 s (24 atoms, 100 k-points, light settings) to 83 s (24 atoms, 300 k-points, spin-polarised) on 16 vCPUs (Intel Xeon), summing to 12 min.", "r²SCAN relaxation, 7 runs (spin-polarised): from 25 s (24 atoms, 60 k-points, 7 steps) to 2.8 min (24 atoms, 144 k-points, 8 steps) on 16 vCPUs (Intel Xeon), summing to 7.2 min.", "r²SCAN single point with band energies, 2 runs (24 atoms, 144 k-points, spin-polarised): 69 s (bands at 104 k-points) and 1.9 min (bands at 247 k-points) on 16 vCPUs (Intel Xeon).", "Together these used 5.9 vCPU-hours."]}}